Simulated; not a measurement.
{"formula": "BeSnAsP", "space_group": "I2_12_12_1", "property": "point defect", "of": {"defect": "C on As's site"}, "method": {"name": "r²SCAN supercell at one k-point, searched from several starting structures in PBEsol, corrected for its size, and set against HSE06's band edges", "program": "VASP 6.6.1, with our DFT code for the band edges and the permittivity, and pydefect 0.10.1 for the correction", "known_error": "Twenty-four acceptors' levels were 0.26 eV from measured ones on average, and mostly too deep; formation energies were 0.5 eV off for Schottky and Frenkel pairs, nearly all in halides, and a like calculation of neutral oxygen vacancies was 0.8 eV off."}, "notes": ["Charges from +1 to −1 were calculated, in a supercell of 48 atoms whose images lie 10.3 Å apart. There, at one mean-value k-point, away from Γ, VASP relaxed seven defect structures with PBEsol, and then, with r²SCAN, the best at each charge that the defect held. A relaxation stops, often at its first step in the second functional, once it is predicted to gain under 4 meV more in the first or 8 meV in the second, and that gain is counted. One that runs out of steps may have up to 50 meV left. The size correction (after Kumagai and Oba) uses a static permittivity of 12.4 to 12.6 by axis.", "Only the nearest neighbours are listed, so longer bonds may be left out."], "values": {"host_band_gap_eV": 1.38, "stable_charges": [0, -1], "transition_levels": [{"charges": "0/-1", "above_valence_band_eV": 0.03, "below_conduction_band_eV": 1.35, "kind": "shallow acceptor"}], "formation_energy_with_fermi_level_at_valence_band_top_eV": {"0": 2.78, "-1": 2.81}, "formation_energy_with_fermi_level_in_mid_gap_eV": 2.12, "growth_for_these_energies": {"favours_the_defect": "most", "chemical_potentials_from_elements_at_0_K_eV": {"C": 0.0, "As": -0.29}, "in_equilibrium_with": ["the phases into which the crystal would decompose, in its place", "elemental C", "elemental Sn", "solid BeSnAs₂ from the Materials Project", "solid Be₂C from the Materials Project"]}}, "structure": {"cell": {"a": 5.509, "b": 5.508, "c": 11.087}, "sites": [["Be", "4c", 0, 0.25, 0.1321], ["Sn", "4c", 0, 0.25, 0.6268], ["As", "4b", 0.25, 0.443, 0], ["P", "4a", 0.2026, 0, 0.25]], "relaxed_in": "r²SCAN", "starting_structure": "a calculated one from the Open Quantum Materials Database"}, "ground_state": {"method": "r²SCAN", "program": "our DFT code", "energy_above_hull_meV_per_atom": 8, "magnetic_order": "none"}, "notes_on_the_results": {"notes": ["Aligned by the mean electrostatic potential, HSE06's valence-band top lies 0.23 eV below r²SCAN's, and its conduction-band bottom 0.15 eV above r²SCAN's, whose gap is 0.99 eV with the supercell's settings. These values leave out spin–orbit coupling, which narrows the ground state's gap by 0.04 eV. Unless it is said below, a deep level stays put while those edges move, so its depth changes by that edge's shift.", "The level (0/−1) is shallow: no deeper state of its hole was found by a search that began in PBEsol, and a hydrogen-like model with a calculated band mass of 0.3 free-electron masses binds it by roughly 0.026 eV.", "At a charge of −1, it has 2 Be at 1.84 Å and 2 Sn at 2.20 Å, where As had 2 Be at 2.27 Å and 2 Sn at 2.59 Å.", "These energies put the crystal 8 meV per atom above its competing phases of other formulas, which is within the functional's error, so it is taken as level with them, which narrows the chemical potentials' range or fixes them.", "The remaining notes are on the crystal's structure and ground state.", "At its size, the gap in r²SCAN is typically 20 to 40% too narrow, by our tests, and can be under half the real one."]}, "run_times": {"this_property": ["Our DFT code, r²SCAN single point (8 atoms, 48 k-points): 8 s on 4 vCPUs (AMD EPYC).", "Our DFT code, HSE06 single point with band energies (8 atoms, 5×5×5 k-mesh, bands at 4 k-points): 99 s on 16 vCPUs (AMD EPYC).", "Our DFT code, r²SCAN single point with band energies (8 atoms, 128 k-points, bands at 4 k-points): 10 s on 4 vCPUs (AMD EPYC).", "Our DFT code, r²SCAN DFPT Γ-point phonons, permittivity and Born charges with their ground state (8 atoms, 128 k-points, 432-point k-mesh for the density and further k-points of its own for the field's response): 3.2 min on 16 vCPUs (AMD EPYC).", "pydefect, finite-size charge corrections, 6 runs: 2 s each on 4 vCPUs (AMD EPYC), summing to 12 s.", "Its runs, timed or not, include those on the perfect crystal, and any on an element, but not those behind its hull of competing phases."]}}